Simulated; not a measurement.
{"formula": "Al3Pu(BO3)4", "space_group": "C2", "property": "effective masses", "method": {"name": "r²SCAN without spin–orbit coupling or phonons, as the bare bands' conductivity masses, averaged over each edge's carriers at 300 K", "program": "The DFT code and BoltzTraP2 26.3.1"}, "notes": ["A carrier's mass is the harmonic mean over directions.", "The distance to the next band is the least at one k-point, among the states within 0.1 eV of the edge.", "A density-of-states mass is that of one band with both spins which would hold as many carriers.", "The moments are held in their order, which a real crystal may have lost at 300 K. Another order, even of nearly the same energy, can halve or double a heavy mass.", "Values are capped at 50 mₑ. A heavier mass is only rough, and the interpolation's noise can make it far too light.", "In reality an actinide's 5f bands are much changed by spin–orbit coupling and by correlation, which are left out, so the figures for any edge that is made of them are only a rough guide.", "Coordinates of k are in the reciprocal axes of the conventional cell.", "The remaining notes are on the crystal's structure and ground state.", "A partly filled 5f shell has several states in r²SCAN, and a calculation can end in one that is up to 0.1 eV per atom above the lowest, with another gap and another ranking of the magnetic orders. An order of the 5f electrons can distort a crystal far more here than it really does: in our tests it strained a cubic one by 3.5%.", "r²SCAN puts the filled 5f levels of plutonium too high and the empty ones too low, so the real gap may be much wider than r²SCAN's, as it was by 1.5 to 2 eV in our tests of three dioxides.", "With spin–orbit coupling a gap in r²SCAN is usually too narrow, so it needn't be nearer the real one than the gap without.", "r²SCAN can choose the wrong magnetic order, or give one to a crystal that really has none."], "caution": "Some of these results are doubtful; see the notes after them.", "structure": {"cell": {"a": 7.208, "b": 9.398, "c": 5.907, "beta": 113.07}, "sites": [["Al", "2a", 0, 0, 0], ["Al", "4c", 0.2235, 0.3326, 0.5613], ["Pu", "2a", 0, 0.5434, 0], ["B", "2b", 0, 0.0561, 0.5], ["B", "2b", 0, 0.6142, 0.5], ["B", "4c", 0.2231, 0.2742, 0.0611], ["O", "2b", 0, 0.2039, 0.5], ["O", "2b", 0, 0.466, 0.5], ["O", "4c", 0.074, 0.9815, 0.3501], ["O", "4c", 0.0959, 0.6826, 0.3726], ["O", "4c", 0.1777, 0.3467, 0.2328], ["O", "4c", 0.1977, 0.1317, 0.0247], ["O", "4c", 0.2089, 0.8538, 0.089]], "relaxed_in": "r²SCAN", "starting_structure": "a calculated one from the Alexandria database"}, "values": {"electron_mass_mₑ": 36, "electron_masses_by_direction_mₑ": {"along b": 28, "at 2° from the normal to the ab plane": 32, "at 2° from a": "over 50"}, "electron_density_of_states_mass_mₑ": 13, "effective_density_of_conduction_states_at_300_K_per_cm3": 1.2e+21, "conduction_bottom_at": "zone-boundary point k = (0, 0, 0.5)", "distance_to_the_next_conduction_band_of_its_spin_eV": 0.01, "distance_to_the_conduction_bottom_of_the_other_spin_eV": 1.64, "hole_mass_mₑ": 46, "hole_masses_by_direction_mₑ": {"at 15° from [10−1]": 27, "at 2° from [101]": "over 50", "along b": "over 50"}, "hole_density_of_states_mass_mₑ": 12, "effective_density_of_valence_states_at_300_K_per_cm3": 1e+21, "valence_top_at": "Γ", "distance_to_the_next_valence_band_of_its_spin_eV": 0.14, "distance_to_the_valence_top_of_the_other_spin_eV": 2.62}, "ground_state": {"method": "r²SCAN", "program": "dft", "energy_above_hull_meV_per_atom": 0, "magnetic_order": "ferromagnetic", "kind_of_order_is_decided_in_this_method": false}, "notes_on_the_results": {"notes": ["Electrons, whose edge lies at the zone-boundary point k = (0, 0, 0.5): 27.5 mₑ along b, 31.9 at 2° from the normal to the ab plane and 61 at 2° from a, with a harmonic mean of 35.7. Their density-of-states mass, that of one band with both spins which would hold as many carriers as all their valleys do, is 13.4 mₑ. At the edge's own wavevector, the next band of its spin lies 0.12 eV higher. Among the states within 0.1 eV of the edge, that vertical distance falls to about 0.01 eV. The other spin's edge lies about 1.64 eV higher.", "Holes, whose edge lies at Γ: 27.0 mₑ at 15° from [10−1], 57 at 2° from [101] and 100 along b, with a harmonic mean of 46.5. Their density-of-states mass, that of one band with both spins which would hold as many carriers as all their valleys do, is 11.7 mₑ. At the edge's own wavevector, the next band of its spin lies 0.31 eV lower. Among the states within 0.1 eV of the edge, that vertical distance falls to about 0.14 eV. The other spin's edge lies about 2.62 eV lower.", "The gap of these bands, 1.05 eV, is well under HSE06's, 3.68, so their edges may be other states than the real ones, or have other shapes.", "The remaining notes are on the crystal's structure and ground state.", "The crystal's relaxation began in space group R32 with 20 atoms in the primitive cell, and didn't keep that symmetry.", "The ground state's moments on plutonium are the spins alone, without the orbital moments that spin–orbit coupling brings. The real moments on plutonium, and their order, may be quite different, or they may vanish.", "The magnetic order is undecided, since the lowest states are too close to rank with confidence."], "on_the_method": {"known_error": "We have no test on magnets or on bands as narrow as its electrons' and holes', whose masses depend strongly on the functional, and whose real carriers often hop as small polarons."}}, "run_times": {"this_property": ["r²SCAN single point with band energies, 4 runs (20 atoms, 245 k-points, spin-polarised): from 2.1 min (bands at 60 k-points) to 3.6 min (bands at 84 k-points) on 16 vCPUs, summing to 10 min.", "BoltzTraP2, band interpolation and Boltzmann transport (20 atoms, 5 bands, 104 irreducible k-points): 6 s on 4 vCPUs (AMD EPYC).", "Together these used 2.7 vCPU-hours."]}}